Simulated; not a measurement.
{"formula": "Rb2Tl2Se2S", "space_group": "C2/m", "property": "band gap", "method": {"name": "HSE06, without phonons or spin–orbit coupling, but for the values that name the coupling", "program": "dft", "known_error": "In our tests on 27 semiconductors to which it gave under 1 eV, HSE06 missed the measured gap by 0.2 eV on average."}, "notes": ["HSE06's band edges were sought on its k-mesh, at points where the ground state's bands lie at or near their edges, and where its own levels pointed to a narrower gap. So a place that symmetry doesn't fix is usually taken from those bands, and is only rough.", "The change that spin–orbit coupling makes to the gap is from HSE06 made self-consistent with it.", "Coordinates of k are in the reciprocal axes of the conventional cell."], "structure": {"cell": {"a": 15.14, "b": 4.353, "c": 8.549, "beta": 121.61}, "sites": [["Rb", "4i", 0.4589, 0, 0.2421], ["Tl", "4i", 0.1936, 0, 0.2814], ["Se", "4i", 0.1613, 0, 0.5971], ["S", "2a", 0, 0, 0]], "relaxed_in": "r²SCAN+rVV10", "starting_structure": "a calculated one from the Alexandria database"}, "values": {"band_gap_eV": 0.47, "gap_type": "indirect", "valence_top_at": "near k = (0.11, 0.19, 0.4)", "conduction_bottom_at": "near k = (0.32, 0, 0.08)", "least_direct_gap_eV": 0.65, "least_direct_gap_at": "near k = (0.3, 0, 0.14)", "band_gap_with_spin_orbit_eV": 0.47, "least_direct_gap_with_spin_orbit_eV": 0.62}, "ground_state": {"method": "r²SCAN+rVV10", "program": "dft", "energy_above_hull_meV_per_atom": 59, "band_gap_eV": 0.31, "band_gap_with_spin_orbit_eV": 0.29, "magnetic_order": "none"}, "notes_on_the_results": {"notes": ["The coupling changes the ground state's gap by at most a third, and on average narrows its direct gaps by under a third of the least one, so the bands are taken not to be inverted by it."]}, "run_times": {"this_property": ["HSE06 single point with band energies, 3 runs (7 atoms): from 19 s (36 k-points, bands at 7 k-points) to 28 s (45 k-points, bands at 8 k-points) on 16 vCPUs (Intel Xeon), summing to 72 s.", "HSE06+SOC single point with band energies, 3 runs (7 atoms, 45 k-points): from 3.4 min (bands at 10 k-points) to 4.8 min (bands at 11 k-points) on 16 vCPUs (Intel Xeon), summing to 13 min.", "Together these used 3.8 vCPU-hours."]}}